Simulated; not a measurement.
{"formula": "ScCoB", "space_group": "Pnma", "property": "Bader charges", "method": {"name": "r²SCAN, with Bader's analysis of the density", "program": "our DFT code", "known_error": "In our tests on over 100 crystals, our DFT code's and VASP's mean charges of an element differed by 0.01 e in the median, and by about 0.3 e at most, in perchlorates, where our DFT code's match a calculation with all the electrons."}, "notes": ["A Bader charge is not an oxidation state: in a salt it's usually smaller, and in an alloy it also counts how the atoms share the space.", "Our own script averages the atoms' charges, and gives any maximum of the density on a bond between two like atoms of a non-metal or metalloid to those atoms.", "Electrons between the atoms, as in an electride, count as an atom's unless the density has a maximum there.", "The remaining notes are on the crystal's structure and ground state.", "r²SCAN puts the magnetic metals Cr, Fe and Co too low in energy beside many of their compounds, so one that has been made can seem unstable, most of all where that element is among its competing phases."], "structure": {"cell": {"a": 6.017, "b": 3.353, "c": 7.105}, "sites": [["Sc", "4c", 0.0264, 0.25, 0.1852], ["Co", "4c", 0.1473, 0.25, 0.5484], ["B", "4c", 0.2996, 0.25, 0.9068]], "relaxed_in": "r²SCAN", "starting_structure": "a calculated one from the Open Quantum Materials Database"}, "values": {"mean_charges_e": {"Sc": 1.59, "Co": -0.62, "B": -0.97}, "mean_basin_volumes_Å3": {"Sc": 10.0, "Co": 13.8, "B": 12.0}}, "ground_state": {"method": "r²SCAN", "program": "our DFT code", "energy_above_hull_meV_per_atom": 128, "magnetic_order": "none"}, "run_times": {"this_property": ["Our DFT code, r²SCAN single point with Bader charges (12 atoms, 600 k-points): 77 s on 4 vCPUs (Intel Xeon)."]}}